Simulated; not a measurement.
{"formula": "Ca6N3Br2Cl", "space_group": "P-3m1", "property": "elastic stiffness", "method": {"name": "r²SCAN, from the stresses under strains of about 1% with the atoms relaxed, at 0 K", "program": "dft", "known_error": "In our tests of r²SCAN on semiconductors and insulators without moments, the bulk modulus was typically 6% from the measured one (167 crystals), and the shear modulus 4%, mostly too high (57)."}, "notes": ["The constants are the independent ones, in Voigt's notation, with x along a and y in the plane of a and b.", "The first three moduli are a polycrystal's, as Hill's means of Reuss's and Voigt's bounds, and they give the sound speeds and the Debye temperature. The hydrostatic bulk modulus is a single crystal's, in the limit of zero pressure. The minimum conductivity is Cahill's estimate of what vibrations alone would carry in the same solid fully disordered, at high temperature, and isn't the crystal's.", "An elastically stable crystal can still have unstable vibrations.", "The remaining notes are on the crystal's structure and ground state.", "The gap in r²SCAN is typically 20 to 30% too narrow, by our tests."], "values": {"bulk_modulus_GPa": 62.3, "shear_modulus_GPa": 41.3, "young_modulus_GPa": 102, "poisson_ratio": 0.23, "elastically_stable": true, "elastic_constants_GPa": {"C11": 132, "C12": 37.6, "C13": 28.2, "C33": 112, "C44": 34.6, "C14": -4.5}, "density_g_per_cm3": 3.33, "hydrostatic_bulk_modulus_GPa": 61.9, "bulk_modulus_bounds_GPa": [61.9, 62.6], "shear_modulus_bounds_GPa": [40.6, 42.0], "universal_anisotropy_index": 0.19, "bulk_over_shear_modulus": 1.51, "young_moduli_along_x_y_z_GPa": [116, 116, 103], "linear_compressibilities_along_x_y_z_per_TPa": [4.82, 4.82, 6.51], "longitudinal_sound_speed_km_per_s": 5.94, "transverse_sound_speed_km_per_s": 3.52, "mean_sound_speed_km_per_s": 3.9, "debye_temperature_K": 429, "minimum_lattice_thermal_conductivity_W_per_m_K": 0.99}, "structure": {"cell": {"a": 3.684, "c": 20.294}, "sites": [["Ca", "2c", 0, 0, 0.2789], ["Ca", "2d", "1/3", "2/3", 0.0599], ["Ca", "2d", "1/3", "2/3", 0.6012], ["N", "1a", 0, 0, 0], ["N", "2d", "1/3", "2/3", 0.3389], ["Br", "2d", "1/3", "2/3", 0.8306], ["Cl", "1b", 0, 0, 0.5]], "relaxed_in": "r²SCAN", "starting_structure": "a calculated one from the Materials Project"}, "ground_state": {"method": "r²SCAN", "program": "dft", "energy_above_hull_meV_per_atom": 1, "magnetic_order": "none"}, "run_times": {"this_property": ["r²SCAN relaxation in a fixed cell for the elastic constants, 4 runs (12 atoms, 144 k-points, 3 steps): 9 to 22 s each on 16 vCPUs (Intel Xeon), summing to 61 s."]}}